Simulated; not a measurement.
{"formula": "NaNiIrF6", "space_group": "P-31c", "property": "magnetic ground state among collinear orders", "method": {"name": "r²SCAN+U (U = 2.4 eV on Ni)", "program": "dft", "known_error": "On oxides and halides with a U in our tests, it told rightly whether a magnet has a net moment or is an antiferromagnet in 158 of 184, missed measured ordered moments by 0.3 μB on average, and gave an order to 10 of 11 that really have none. Its competing phases and elements may have used any of our builds. Put on one zero, their energies agreed within 0.13 meV per atom in nine of ten, but about one magnetic run in fifty ended in another state."}, "notes": ["The moments are spins alone, and a site's is that within a sphere whose radius is about 0.4 of its atom's shortest bond.", "The values with spin–orbit coupling rest on a further run, with no atom moved and the spins started along c. All the others leave it out.", "In our tests on five chlorides and bromides, the gap in r²SCAN with a U was up to 1.5 eV too narrow. We have tested no fluoride, whose gap may be several eV too narrow.", "With spin–orbit coupling a gap in r²SCAN+U is usually too narrow, so it needn't be nearer the real one than the gap without."], "caution": "Some of these results are doubtful; see the notes after them.", "values": {"magnetic_order": "ferromagnetic", "kind_of_order_is_decided_in_this_method": false, "net_moment_μB_per_formula_unit": 2.0, "magnetisation_T": 0.2, "site_moments_μB": {"Ni": 1.75, "F": 0.03}, "with_spin_orbit": {"sizes_of_spin_moments_μB": {"Ni": 1.75}, "net_spin_moment_μB_per_formula_unit": 2.0}, "without_it_on_the_same_k_points": {"sizes_of_spin_moments_μB": {"Ni": 1.75}, "net_spin_moment_μB_per_formula_unit": 2.0}}, "structure": {"cell": {"a": 5.309, "c": 9.518}, "sites": [["Na", "2b", 0, 0, 0], ["Ni", "2c", "1/3", "2/3", 0.25], ["Ir", "2d", "2/3", "1/3", 0.25], ["F", "12i", -0.0001, 0.351, 0.6401]], "relaxed_in": "r²SCAN+U (U = 2.4 eV on Ni)", "starting_structure": "a calculated one from the Alexandria database"}, "ground_state": {"method": "r²SCAN+U", "program": "dft", "energy_above_hull_meV_per_atom": 40}, "notes_on_the_results": {"notes": ["The lowest orders that were compared lie within 1 meV per magnetic atom of each other, so in this method the crystal would order only below about 10 K, if at all, unless other pairs of spins couple more strongly.", "The magnetic order is undecided, since the lowest states are too close to rank with confidence. One of them has opposed spins and no net moment, and the values are for another.", "This is the lowest state found from seven collinear starts. With the full k-points, and relaxed only where that promised a gain, the best other state, in which the share of Ni–Ni pairs that are opposed is none at 5.31 Å and all at 5.66 Å, lies within 0.1 meV per Ni of it. The gap depends on the order: in r²SCAN+U and on the same k-points, another state, with opposed spins and no net moment, has a gap that is 0.08 eV wider."]}}